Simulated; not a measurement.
{"material": "amorphous Si₅₆Al₃₀P₁₄ oxide", "nominal_atomic_percent": {"Al": 10.27, "O": 65.75, "P": 4.79, "Si": 19.18}, "how_its_cells_were_made": "The learned potential PET-MAD-S 1.6 cooled 6 melts of about 100 atoms (starting temperature 3900 to 4400 K) at 86 to 97 K/ps, with its pressure corrected to DFT's, to 45% of their starting temperature, and then to 300 K in a few ps. VASP, in r²SCAN+rVV10 without spin, then relaxed each glass's atoms and volume at 0 K. Springs kept the hot anions from pairing. So fast a quench leaves more disorder than a real glass has, and the composition may really crystallise or unmix.", "cell": "Number 5 of 6. One cell's values scatter about the glass's.", "atoms_in_the_cell": {"Al": 11, "O": 67, "P": 5, "Si": 19}, "structure": {"method": "A learned potential's quench, last relaxed in r²SCAN+rVV10 by our DFT code.", "cubic_cell_side_angstrom": 11.564, "positions_angstrom": {"Al": [[8.58, 11.23, 8.06], [3.6, 0.71, 9.16], [5.04, 4.08, 6.79], [7.7, 3.76, 10.32], [9.05, 1.8, 1.07], [6.07, 11.43, 0.93], [0.01, 3.78, 8.05], [0.49, 0.47, 3.43], [3.98, 9.19, 10.09], [9.24, 8.55, 8.83], [7.32, 7.2, 5.65]], "O": [[10.7, 6.03, 5.18], [10.4, 7.97, 9.95], [2.03, 10.7, 1.02], [10.08, 7.59, 7.18], [3.09, 3.7, 2.26], [4.37, 5.95, 1.46], [5.62, 1.24, 11.41], [8.98, 9.65, 7.38], [3.85, 6.98, 4.44], [0.02, 9.86, 11.28], [6.46, 6.97, 4.17], [8.76, 10.35, 9.63], [1.98, 6.44, 0.59], [7.07, 0.5, 7.84], [0.51, 5.89, 2.78], [5.05, 1.58, 8.84], [5.4, 6.74, 8.88], [11.49, 2.4, 7.04], [3.44, 11.13, 7.91], [9.2, 9.18, 0.38], [1.55, 4.44, 7.63], [6.37, 4.94, 10.35], [1.29, 10.84, 4.37], [1.6, 3.05, 0.29], [6.06, 2.65, 6.87], [6.4, 8.06, 7.0], [7.69, 2.84, 0.31], [4.5, 10.74, 1.45], [3.56, 8.76, 6.52], [6.89, 10.24, 0.05], [5.46, 3.55, 1.32], [9.1, 2.05, 2.78], [10.8, 3.85, 3.68], [9.25, 2.68, 5.51], [5.51, 9.15, 9.13], [4.72, 4.41, 8.51], [1.42, 1.78, 2.78], [3.42, 3.93, 6.1], [2.35, 1.84, 9.53], [3.25, 1.29, 0.93], [8.49, 8.38, 5.13], [10.92, 1.29, 4.62], [10.42, 4.97, 7.66], [3.92, 5.6, 10.51], [11.29, 11.42, 1.97], [10.38, 2.72, 0.47], [3.64, 11.03, 10.68], [7.33, 2.65, 9.03], [9.28, 4.41, 10.27], [9.72, 0.54, 7.13], [11.32, 5.16, 0.25], [5.52, 5.55, 6.04], [10.83, 9.53, 5.37], [1.56, 8.24, 4.92], [3.96, 8.09, 11.41], [7.66, 7.79, 9.14], [11.22, 7.61, 0.99], [1.34, 4.68, 5.04], [0.56, 0.78, 11.08], [0.08, 3.28, 9.84], [2.53, 6.33, 6.52], [6.7, 1.12, 2.02], [5.04, 4.73, 3.64], [8.28, 5.9, 6.34], [8.97, 0.3, 0.23], [2.68, 8.92, 9.01], [1.29, 9.95, 6.92]], "P": [[6.37, 1.84, 8.14], [5.13, 5.37, 9.59], [6.29, 8.0, 8.5], [2.21, 4.82, 6.33], [3.37, 11.34, 0.66]], "Si": [[9.85, 6.0, 6.6], [8.44, 10.45, 11.28], [4.49, 4.5, 2.16], [2.74, 9.71, 7.61], [2.92, 7.63, 5.56], [0.48, 6.25, 1.18], [0.02, 5.17, 4.15], [10.57, 3.96, 11.07], [1.19, 2.18, 10.56], [2.27, 2.47, 1.65], [10.34, 1.67, 6.24], [9.62, 8.82, 6.11], [6.28, 2.24, 0.92], [0.44, 11.13, 0.58], [9.9, 2.56, 4.01], [0.88, 9.68, 5.36], [3.53, 6.61, 0.25], [10.6, 8.58, 11.42], [5.22, 6.07, 4.53]]}}, "density": {"method": "The volume that VASP's r²SCAN+rVV10 gave after the learned potential's quench.", "known_error": "It was 4% from the measured density (root mean square) in 45 oxide glasses and dense films.", "g_per_cm3": 2.21}, "thermal_conductivity": {"method": "Calculated by the harmonic theory of Allen and Feldman, in r²SCAN+rVV10 without spin, by our plane-wave PAW DFT code. That relaxed the cell's atoms again at its volume, to 0.003 eV/Å, and found its force constants by perturbation theory, at 500 eV and Γ. They were interpolated to 4×4×4 wavevectors, with the long-ranged forces of the Born charges. A mode's diffusivity sums its couplings to the others by the heat flux, and we gave that sum's delta function a Gaussian's standard deviation of 1.5 meV, which is four spacings of the lower half of the modes. The modes have Bose–Einstein statistics, and the structure is frozen at every temperature. Anharmonicity, the long free paths of sound waves, any electrons' heat and a film's interfaces are left out.", "known_error": "It usually reads low, and it failed its check on films. For about 55 bulk oxide glasses at room temperature, it gave a median 0.8 of the measured value, and 0.65 to 1.1 for eight in ten. About a quarter of those were measured as diffusivities, which we multiplied by our own heat capacities. For 19 oxide and nitride films the median was 0.8 too, but that range was 0.5 to 1.6, and it predicted the changes between one laboratory's films no better than assuming none. In–Zn and In–Ga–Zn oxides read 0.45 to 0.75, and no oxide of Hf or Zr could be checked. Other temperatures are nearly unchecked, and the cold values can be much lower still, as Si₃N₄'s was at 100 K.", "at_300_k_w_per_m_k": 0.807, "along_x_y_and_z_at_300_k_w_per_m_k": [0.873, 0.821, 0.728], "by_temperature_w_per_m_k": {"100 K": 0.413, "150 K": 0.564, "200 K": 0.671, "250 K": 0.748, "300 K": 0.807, "400 K": 0.889, "500 K": 0.941, "600 K": 0.975}}, "dielectric_response": {"method": "Perturbation theory in r²SCAN+rVV10 by our DFT code, on a shifted 2×2×2 mesh, with the ions' part from the harmonic modes at Γ. One soft mode can dominate that part in a cell.", "known_error": "These weren't themselves checked against measurements. In 356 oxide cells both constants were a median 2% above those of a method in VASP, whose static constant erred by about 25% against measured oxides. That one was 1.6 to 1.8 times too high for five of nine films with much La or Zr, and only 0.4 to 0.6 of the four highest measured constants, those of Nb₂O₅, SrTa₂O₆, LaLuO₃ and a bismuth borate.", "electronic_dielectric_constant": 2.14, "static_dielectric_constant": 4.13, "mean_born_charges_e": {"Al": 2.69, "O": -1.58, "P": 3.47, "Si": 3.1}}, "run_times": ["r²SCAN+rVV10 relaxation, perturbation theory with a field and Allen–Feldman sums in our DFT code (102 atoms): 432 s on 16 vCPUs (AMD EPYC)."]}